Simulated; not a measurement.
{"formula": "Cu2ZnSiTe4", "space_group": "I-42m", "property": "point defect", "of": {"defect": "Zn on Cu's site"}, "method": {"name": "r²SCAN+rVV10 supercell at one k-point, searched from several starting structures in PBEsol, corrected for its size, and set against HSE06's band edges, with the energies of the states that are stable or nearly so from a larger supercell of 128 atoms", "program": "VASP 6.6.1, with our DFT code for the band edges and the permittivity, and pydefect 0.10.1 for the correction", "known_error": "This sort of defect wasn't checked systematically, but donors' levels deeper than 0.1 eV were 0.4 eV from measured ones on average, and anion vacancies' 0.6 eV; formation energies were 0.5 eV off for Schottky and Frenkel pairs, nearly all in halides, and a like calculation of neutral oxygen vacancies was 0.8 eV off; those tests had no larger supercell."}, "notes": ["Charges from +1 to −1 were calculated, in a supercell of 48 atoms whose images lie 11.1 Å apart. There, at one mean-value k-point, away from Γ, VASP relaxed eight defect structures with PBEsol, and then, with r²SCAN+rVV10, the best at each charge that the defect held. A relaxation stops, often at its first step in the second functional, once it is predicted to gain under 4 meV more in the first or 8 meV in the second, and that gain is counted. One that runs out of steps may have up to 50 meV left. The size correction (after Kumagai and Oba) uses a static permittivity of 12.6 to 12.7 by axis.", "Only the nearest neighbours are listed, so longer bonds may be left out.", "The remaining notes are on the crystal's structure and ground state.", "r²SCAN+rVV10 puts Cu's and Ag's filled d levels too high, so such a compound's gap is typically 0.6 to 1.1 eV too narrow, and can close.", "With spin–orbit coupling a gap in r²SCAN+rVV10 is usually too narrow, so it needn't be nearer the real one than the gap without."], "caution": "Some of these results are doubtful; see the notes after them.", "structure": {"cell": {"a": 5.947, "c": 11.842}, "sites": [["Cu", "4d", 0, 0.5, 0.25], ["Zn", "2a", 0, 0, 0], ["Si", "2b", 0, 0, 0.5], ["Te", "8i", 0.2422, 0.2422, 0.3703]], "relaxed_in": "r²SCAN+rVV10", "starting_structure": "a calculated one from the Materials Project"}, "values": {"host_band_gap_eV": 1.03, "stable_charges": [1, 0], "further_charges_may_be_stable": true, "transition_levels": [{"charges": "+1/0", "above_valence_band_eV": 1.01, "below_conduction_band_eV": 0.02, "kind": "shallow donor"}], "formation_energy_with_fermi_level_at_valence_band_top_eV": {"+1": 0.13, "0": 1.15}, "formation_energy_with_fermi_level_in_mid_gap_eV": 0.65, "growth_for_these_energies": {"favours_the_defect": "most", "chemical_potentials_from_elements_at_0_K_eV": {"Zn": -0.92, "Cu": -0.1}, "in_equilibrium_with": ["the phases into which the crystal would decompose, in its place", "solid Cu₄Si from our own calculations", "solid Si₂Te₃ from our own calculations", "solid ZnTe from the Materials Project"]}}, "ground_state": {"method": "r²SCAN+rVV10", "program": "our DFT code", "energy_above_hull_meV_per_atom": 11, "magnetic_order": "none"}, "notes_on_the_results": {"notes": ["Aligned by the mean electrostatic potential, HSE06's valence-band top lies 0.42 eV below r²SCAN+rVV10's, and its conduction-band bottom 0.11 eV above r²SCAN+rVV10's, whose gap is 0.50 eV with the supercell's settings. These values leave out spin–orbit coupling, which narrows the ground state's gap by 0.17 eV. Unless it is said below, a deep level stays put while those edges move, so its depth changes by that edge's shift.", "With r²SCAN+rVV10, VASP also relaxed the states that are stable or nearly so in a larger supercell, of 128 atoms whose images lie 16.8 Å apart, and corrected them likewise. That changed their energies by +0.01 eV at +1 and −0.06 eV at 0. The results include those changes, while the structures and any other state's energy are the first cell's. Counting from the valence-band top, the first cell alone gave (+1/0) shallow, about 0.019 eV from the conduction-band bottom by a hydrogen-like model.", "The level (+1/0) is shallow: no deeper state of its electron was found by a search that began in PBEsol, and a hydrogen-like model with a calculated band mass of 0.22 free-electron masses binds it by roughly 0.019 eV.", "At a charge of +1, it has 4 Te at 2.63 Å, where Cu had 4 Te at 2.54 Å.", "These energies put the crystal 11 meV per atom above its competing phases of other formulas, which is within the functional's error, so it is taken as level with them, which narrows the chemical potentials' range or fixes them.", "At a charge of −1 the extra electrons spread widely from each of the search's usual starting structures that settled in PBEsol, whose conduction band lies too low. So four distorted starting structures were relaxed again at a k-point where that band lies 0.28 eV higher. None gave a settled structure with those electrons localised in the gap. A DX centre isn't ruled out.", "With the Fermi level at the valence-band top, the formation energy is 2.96 eV at a charge of −1. By these runs that charge is never stable, and in a larger cell the defect may not keep it."]}, "run_times": {"this_property": ["Our DFT code, r²SCAN single point, 2 runs (8 atoms): 11 s (200 k-points) and 14 s (75 k-points) on 4 vCPUs (Intel Xeon).", "Our DFT code, r²SCAN single point with band energies, 3 runs (8 atoms): from 9 s (5×5×5 k-mesh, bands at 4 k-points) to 24 s (147 k-points, bands at 70 k-points) on 4 vCPUs (Intel Xeon 6975P-C), summing to 44 s.", "Our DFT code, HSE06 single point with band energies (8 atoms, 75 k-points, bands at 3 k-points): 61 s on 16 vCPUs (AMD EPYC).", "Our DFT code, r²SCAN DFPT Γ-point phonons, permittivity and Born charges with their ground state (8 atoms, 200 k-points, further k-points of its own for the field's response): 5.5 min on 4 vCPUs (Intel Xeon Platinum 8488C).", "pydefect, finite-size charge corrections, 10 runs: 2 s each on 4 vCPUs, summing to 20 s.", "Its runs, timed or not, include those on the perfect crystal, and any on an element, but not those behind its hull of competing phases."]}}